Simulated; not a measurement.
{"formula": "KBr", "space_group": "Fm-3m", "property": "the optical frequencies, with the atoms that move in each", "method": {"name": "lattice dynamics at Γ, starting from the crystal as relaxed in HSE06+D3", "program": "our DFT code", "run_in": "HSE06+D3", "as_run": ["Our DFT code calculated the vibrations at Γ by perturbation theory in HSE06+D3, for the relaxed crystal."], "in_general": "The harmonic frequencies at the zone centre of the primitive cell are calculated in the ground state's own method and magnetic order, for a metal or an insulator. They leave out the longitudinal shift, anharmonicity and the rest of the zone, so they can't show that a crystal is stable. Against 15 or more crystals' measurements, r²SCAN's and HSE06's highest frequency was typically 2 or 3% off, more if soft. Our DFT code gives the force constants, or VASP the forces on displaced atoms, from which our own scripts take them. The scripts impose the crystal's symmetry and the acoustic sum rule, and find the modes."}, "notes": ["Our DFT code calculated the vibrations at Γ by perturbation theory in HSE06+D3, for the relaxed crystal."], "structure": {"cell": {"a": 6.484}, "sites": [["K", "4a", 0, 0, 0], ["Br", "4b", 0.5, 0.5, 0.5]], "relaxed_in": "HSE06+D3", "starting_structure": "a measured one from the Crystallography Open Database"}, "values": {"lowest_optical_vibration_at_Γ_in_cm⁻¹": 127, "highest_vibration_at_Γ_without_the_longitudinal_shift_in_cm⁻¹": 127}, "notes_on_the_results": {"notes": ["Optical vibrations at Γ in cm⁻¹: 127 (×3). Its kinetic energy is 67% K and 33% Br. In a polar crystal these are the transverse frequencies.", "Each element's frequency in cm⁻¹, if one of its atoms moved in every primitive cell, all in step, with the other atoms held, as a root mean square over sites and directions: K 104 and Br 73. The root mean square of all the frequencies at Γ, with the three acoustic ones as zero, is 90 cm⁻¹."]}, "run_times": {"this_calculation": ["Our DFT code, HSE06+D3 DFPT Γ-point phonons with their ground state (2 atoms, 5×5×5 k-mesh): 13 s on 16 vCPUs (Intel Xeon)."]}}